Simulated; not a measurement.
{"formula": "ZrVAs", "space_group": "Pnma", "property": "electric field gradients and quadrupole couplings", "method": {"name": "r²SCAN", "program": "dft", "known_error": "In our tests on 74 crystals, none a known magnet or with a U, 83 quadrupole couplings lay typically 10% from the measured ones, but small ones can be far off, and in four salts with nearly degenerate d orbitals Fe's Mössbauer splittings were mostly 1.6 to 3 times too large."}, "notes": ["The gradients are for atoms at rest. Vzz is the tensor's principal value of largest size. A coupling is the size of eQVzz/h, for the isotope's tabulated quadrupole moment Q (Stone, IAEA, INDC(NDS)-0833, 2021).", "The gradients are those of the magnetic state, whose order, uneven filling of the orbitals or slight distortion can give a site a gradient or an asymmetry that the structure's symmetry forbids. Where it makes a site's atoms differ, the largest is given. An NQR line leaves out the hyperfine field of that order, which would split it."], "caution": "Some of these results are doubtful; see the notes after them.", "values": {"sites": {"Zr": {"Vzz_1e21_V_per_m2": -2.07, "asymmetry": 0.9, "isotope": "91Zr", "quadrupole_coupling_size_MHz": 8.79, "highest_NQR_line_MHz": 2.36}, "V": {"Vzz_1e21_V_per_m2": -2.11, "asymmetry": 0.29, "isotope": "51V", "quadrupole_coupling_size_MHz": 2.65, "highest_NQR_line_MHz": 0.564}, "As": {"Vzz_1e21_V_per_m2": -3.2, "asymmetry": 0.52, "Vzz_axis": "along b", "isotope": "75As", "quadrupole_coupling_size_MHz": 24.1, "highest_NQR_line_MHz": 12.6}}}, "structure": {"cell": {"a": 6.801, "b": 3.614, "c": 8.146}, "sites": [["Zr", "4c", 0.0415, 0.25, 0.1686], ["V", "4c", 0.1268, 0.25, 0.5587], ["As", "4c", 0.2577, 0.25, 0.8622]], "relaxed_in": "r²SCAN", "starting_structure": "a calculated one from the Open Quantum Materials Database"}, "ground_state": {"method": "r²SCAN", "program": "dft", "energy_above_hull_meV_per_atom": 6, "magnetic_order": "antiferromagnetic"}, "notes_on_the_results": {"notes": ["By Löwdin's projections, As's p orbital along the axis of Vzz holds 1.30 electrons, and the two across it 1.29 each on average. These counts move charge from anions to cations, so they compare only between sites with like neighbours, and to about 0.03 electron. In our tests an imbalance of under 0.2 electron followed the gradient poorly.", "At Zr and V, a coarser mesh of k-points may change the gradient by up to a quarter, or by 0.04 × 10²¹ V/m² where it is small.", "Where the asymmetry is near 1, Vzz's sign and axis say little.", "The remaining notes are on the crystal's structure and ground state.", "The crystal lies 6 meV per atom above another structure of this formula, one from our own calculations in space group I4/mmm.", "Only some starts reach its moments, and DFT often gives such a metal moments that the real one lacks, so this one's may not be real."]}, "run_times": {"this_property": ["r²SCAN single point with electric field gradients, 2 runs (12 atoms, spin-polarised): 2.4 min (440 k-points) and 2.9 min (910 k-points) on 16 vCPUs.", "r²SCAN single point (12 atoms, 440 k-points, spin-polarised): 1.8 min on 16 vCPUs (AMD EPYC).", "Together these used 1.9 vCPU-hours."]}}